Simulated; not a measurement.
{"formula": "GaP", "space_group": "F-43m", "property": "the elastic constants, and the bulk, shear and Young's moduli", "method": {"name": "small strains, starting from the crystal as relaxed in r²SCAN+D4", "program": "our DFT code", "run_in": "r²SCAN+D4", "as_run": ["Our DFT code strained the relaxed crystal, in r²SCAN+D4."], "in_general": "The cell is strained slightly along each independent direction, its atoms are relaxed, and the elastic constants are read from the stresses, in the ground state's own method and magnetic order. The moduli are Hill's means for a dense polycrystal at 0 K. They say how a perfect crystal gives at first, and nothing of when it yields or breaks. Our DFT code, VASP or ABINIT gives the forces and stresses, and our own scripts fit the constants to them. Outside our DFT code they also relax the atoms, and they correct VASP's stress for its cutoff."}, "notes": ["Our DFT code strained the relaxed crystal, in r²SCAN+D4."], "structure": {"cell": {"a": 5.431}, "sites": [["Ga", "4a", 0, 0, 0], ["P", "4c", 0.25, 0.25, 0.25]], "relaxed_in": "r²SCAN+D4", "starting_structure": "a measured one from the Crystallography Open Database"}, "values": {"bulk_modulus_in_GPa": 90, "shear_modulus_in_GPa": 59, "Young's_modulus_in_GPa": 144}, "notes_on_the_results": {"notes": ["Elastic constants in GPa (atoms relaxed under strains of about 1%): C₁₁ = 145, C₁₂ = 63.0, C₄₄ = 74.3.", "A polycrystal, by Hill's mean: bulk modulus 90.3 GPa, shear modulus 58.5 GPa, Young's modulus 144 GPa, Poisson's ratio 0.23.", "A scan of these strained cells with the program dftd4 found no sharp step in D4."]}, "run_times": {"this_calculation": ["Our DFT code, r²SCAN+D4 relaxation in a fixed cell for the elastic constants, 3 runs (2 atoms, 432 k-points): from 2 s (1 step) to 7 s (3 steps) on 4 vCPUs, summing to 16 s.", "dftd4, D4 dispersion coefficients under strain (2 atoms): 1 s on 4 vCPUs (AMD EPYC).", "Together these used 68 vCPU-seconds."]}}